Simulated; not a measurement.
{"formula": "Li8TaNb7O24", "space_group": "R3", "property": "surface energy and band edges", "of": {"face": "(1 1 -2 0)", "terminations": ["half a plane of O, with half a plane of O at 0.65 Å and 2 O at 0.99 Å beneath it as cut", "half a plane of O, with half a plane of O at 0.65 Å and 2 O at 1.00 Å beneath it as cut"]}, "method": {"name": "r²SCAN on a slab, with HSE06 for the band edges that are marked so", "program": "dft", "known_error": "In our tests on ten faces, ionisation energies were on average 0.4 eV off in HSE06 and 0.8 in r²SCAN, and up to 1.1 and 1.7 too low (MgO), and seven faces' affinities 0.3 and 0.4 eV off on average, and up to 0.9 and 1.2; the surface energy is untested."}, "notes": ["The band edges are the crystal's own, and leave out the face's states in the gap, which either side may hold.", "The cut isn't flat, but goes round some atoms.", "The cut breaks 19.4 Li–O (2.04 to 2.26 Å), 8.5 Nb–O (2.11 to 2.14 Å) and 1.2 Ta–O (2.10 Å) bonds per nm², for the two new faces together.", "The slab's two sides differ, so its energy and stress are their means, and any pair of numbers is in the order of the terminations.", "The slab is bare and stoichiometric. A learned potential (PET-OMat) chose its cut and starting positions, from which r²SCAN relaxed it, with its middle held. A reconstruction may have been missed.", "The values leave out spin–orbit coupling.", "The remaining notes are on the crystal's structure and ground state.", "In a wide-gap oxide of Ti, V, Nb, Ta, Mo or W, the gap in r²SCAN is typically 0 to 15% below the measured edge of absorption, by our tests."], "values": {"mean_surface_energy_J_per_m2": 1.23, "ionisation_energy_eV": [8.46, 8.37], "electron_affinity_eV": [4.46, 4.36], "ionisation_energy_hse06_eV": [9.23, 9.14], "electron_affinity_hse06_eV": [4.19, 4.1], "filled_surface_states_above_valence_top_eV": 0.3, "mean_tensile_surface_stress_averaged_over_directions_N_per_m": 1.8, "outer_atoms_move_out_from_slab_middle_A": [{"O": -0.04}, {"O": {"least": -0.28, "greatest": -0.03}}]}, "structure": {"cell": {"a": 10.274, "c": 13.874}, "sites": [["Li", "3a", 0, 0, 0], ["Li", "3a", 0, 0, 0.4978], ["Li", "9b", 0.0001, 0.4999, 0.4984], ["Li", "9b", 0.1666, 0.8326, 0.3323], ["Ta", "3a", 0, 0, 0.7836], ["Nb", "3a", 0, 0, 0.2802], ["Nb", "9b", 0.0021, 0.5017, 0.281], ["Nb", "9b", 0.1666, 0.8334, 0.1135], ["O", "9b", 0.0222, 0.1717, 0.2171], ["O", "9b", 0.022, 0.3508, 0.7168], ["O", "9b", 0.0225, 0.6721, 0.2174], ["O", "9b", 0.0237, 0.8515, 0.7173], ["O", "9b", 0.1494, 0.4777, 0.217], ["O", "9b", 0.1497, 0.6719, 0.7173], ["O", "9b", 0.1616, 0.0185, 0.8834], ["O", "9b", 0.1615, 0.1445, 0.3839]], "relaxed_in": "r²SCAN", "starting_structure": "an ordered model of a disordered alloy, made by putting other elements into a structure from the Materials Project or the Crystallography Open Database and relaxing it with the learned potential PET-OMat", "slab": {"atoms": 160, "thickness_A": 20.5, "surface_cell": {"a": 7.52, "b": 10.99, "gamma": 84.7}}}, "ground_state": {"method": "r²SCAN", "program": "dft", "energy_above_hull_meV_per_atom": 0, "magnetic_order": "none"}, "run_times": {"this_property": ["The learned potential PET-OMat, first guess at the structure, which DFT may not use (40 atoms): 31 s on 4 vCPUs (AMD EPYC).", "The learned potential PET-OMat, screening and relaxations of candidate slabs, 8 runs: from 11 s (at most 128 atoms) to 12 min (at most 200 atoms, 6 faces) on 16 vCPUs, summing to 40 min.", "r²SCAN single point, 24 runs: from 19 s (40 atoms, 48 k-points) to 11 min (120 atoms, 64 k-points, cell with vacuum) on 16 vCPUs (AMD EPYC), summing to 70 min.", "r²SCAN single point, 4 runs (40 atoms): from 33 s to 44 s (both of those: 36 k-points) on 4 vCPUs (AMD EPYC), summing to 2.5 min.", "r²SCAN single point, 2 runs (240 atoms, 32 k-points, cell with vacuum): 11 to 14 min each on 32 vCPUs (AMD EPYC).", "r²SCAN relaxation in a fixed cell, 6 runs (cell with vacuum): from 2.3 min (160 atoms, 4 k-points, 8 steps) to 5.0 min (240 atoms, 4 k-points, 10 steps) on 16 vCPUs (AMD EPYC), summing to 21 min.", "r²SCAN single point with band energies, 3 runs (cell with vacuum): from 3.5 min (160 atoms, 6 k-points, bands at 17 k-points) to 7.5 min (240 atoms, 4 k-points, bands at 14 k-points) on 16 vCPUs (AMD EPYC), summing to 17 min.", "r²SCAN single point with band energies (40 atoms, 3×3×3 k-mesh, bands at 1 k-point): 15 s on 4 vCPUs (AMD EPYC).", "HSE06 single point with band energies (40 atoms, 3×3×3 k-mesh, bands at 3 k-points): 1.9 min on 16 vCPUs (AMD EPYC).", "HSE06 single point, 3 runs (cell with vacuum): from 41 min (120 atoms, 4 k-points) to 72 min (160 atoms, 2 k-points) on 32 vCPUs, summing to 2.7 h.", "Together these used 139 vCPU-hours.", "These runs were for 8 cuts of its faces together."]}}